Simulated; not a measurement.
{"material": "WSi₂ on InAlAs₂(110)", "family": "semiconductors under one contact", "design": {"semiconductor": "InAlAs2", "face": "(110)", "contact": "WSi2"}, "name": "WSi₂ on InAlAs₂(110)", "semiconductor": "InAlAs2", "semiconductor_face": "(110)", "contact": "WSi2", "contact_structure": "MoSi₂ type", "contact_space_group": "I4/mmm", "spin": "none, so any magnetic order is left out", "terminating_element": null, "segregated_element": null, "method": "Periodic cells of alternating semiconductor and contact, each with two interfaces and its own orientation of the contact, which takes the strain. The learned potential PET-MAD chose each cell's endings and arrangement. Our DFT code then relaxed all but the semiconductor's middle in r²SCAN (PAW, 480 eV). A barrier joins r²SCAN's Fermi level to the bulk's HSE06 band edges through the electrostatic potential in that middle, with spin–orbit coupling in the valence edge. It and the interface energy are means of the cell's two interfaces. The interface energy is against the bulk semiconductor and the strained contact, whose strain energy is the learned potential's, at the chemical potentials given, which are in the middle of any range that is left free, and against the pure element for any added atoms. That with no reservoir has each cell at the potentials that favour it least, of those that the two crystals allow with the difference between the two mixed elements held as given. A relaxation has settled once its forces are under 0.12 eV/Å and the next step promises under 0.03 eV, or once they are under 0.35 eV/Å and two steps have gained under 0.03 eV.", "check_against_measurements": {"summary": "The calculated electron barriers were compared with 84 published values, for cleanly laid metals and a few silicides on 16 semiconductors, and their difference between two semiconductors under one contact was 0.42 eV off (root mean square), or 0.38 eV without two partly finished cases. Diamond, SiC, GaN and ZnO were then set aside, as their barriers had been 0.6 to 1.2 eV off in separate checks of changing the contact, and on the other eleven it was 0.30 eV off, against 0.58 eV for predicting none, with barriers that were 0.16 eV too low on average, and nearly 0.4 eV on ZnS, ZnTe and CdTe. The difference between two contacts on one III–V crystal was worse than predicting none, and so was that between two nitrides or other such compounds on Si or Ge. On Ge, counting a later comparison, six of the seven contacts that were calculated under 0.35 eV measure 0.49 to 0.60. The ordered alloys, InAs, GaSb, AlSb, AlP, BP, BAs, BeTe, CdSe, the polar faces of CdS, compound contacts on any of these but Si and Ge, hole barriers, interface energies and the effect of changing the face are unchecked.", "properties": {"electron barrier": {"bar": "missed, with an error in a change of 0.42 eV, against a bar of 0.40 and 1.50 for predicting no change, once two partly finished cases are counted", "least_change_taken_as_resolved": "0.45 eV"}}, "failed": {"a barrier's change between two contacts on one III–V crystal": "an error in a change of 0.22 eV, against a bar of 0.40 and 0.17 for predicting no change", "a barrier's change between two nitrides or other such compounds on Si or Ge": "an error in a change of 0.36 eV, against a bar of 0.40 and 0.26 for predicting no change"}}, "notes": ["arsenic's chemical potential is against its layers as r²SCAN relaxed them, which lie much further apart than in grey arsenic", "every interface is clean and at 0 K; the search lets the outer 3 to 4 Å of each crystal mix, which for a reactive metal can take up most or all of the contact, as that may be only 11 Å thick", "the search is short and can miss the lowest arrangement, and the barriers have no image lowering or band bending", "the k-mesh is shifted to leave out the zone's centre, so states at a band's very edge aren't sampled; a negative barrier means that the Fermi level lies in the band, and its size is rough", "VASP supplied the band edges' small steps from the k-mesh to the true extrema, and the spin–orbit shift", "the two mixed elements' chemical potentials differ as the energies of formation of InAs and AlAs do, or as nearly as the contact allows", "InAlAs₂ is an ordered crystal, which stands for the alloy with equal parts"], "electron_barrier_eV": 0.4, "hole_barrier_eV": 0.96, "hse06_band_gap_eV": 1.36, "interface_energy_J_per_m2": 1.85, "interface_energy_with_no_reservoir_J_per_m2": 1.9, "values_are": "means over the cells", "cells_without_a_result": 0, "barrier_standard_error_eV": 0.12, "barrier_standard_error_is": "from these cells' scatter", "chemical_potentials_against_the_elements_eV": {"In": -0.37, "Al": -0.85, "As": -0.37, "W": -0.47, "Si": -0.23}, "cells": [{"contact_face": "(101)", "contact_strains_percent": [5.0, -1.5], "area_angstrom2": 98.1, "formula": "Al25As48In24Si69W35", "electron_barrier_eV": 0.28, "hole_barrier_eV": 1.08, "interface_energy_J_per_m2": 1.76, "rough_electron_barriers_at_the_semiconductors_upper_and_lower_faces_from_the_field_in_its_middle_eV": [0.34, 0.22], "k_mesh": [4, 2, 1], "largest_force_eV_per_angstrom": 0.078, "relaxation_settled": true, "thickest_mixed_layer_angstrom": 0.0, "contact_atoms": 104, "contact_atoms_over_3.6_angstrom_from_the_semiconductors": 72, "structure_from_the_learned_potential": {"lattice_angstrom": [[-8.311, 0.0, 0.0], [-4.156, -11.803, 0.0], [1.068, 5.455, 39.873]], "species": ["Si", "Si", "Si", "Si", "Si", "Si", "Si", "Si", "Si", "Si", "Si", "Si", "Si", "Si", "W", "W", "W", "W", "W", "W", "W", "Si", "Si", "Si", "Si", "Si", "Si", "As", "Al", "Al", "Al", "As", "As", "As", "Al", "As", "As", "In", "In", "As", "As", "In", "In", "Al", "Al", "Al", "Al", "As", "As", "As", "As", "As", "As", "As", "As", "In", "In", "In", "In", "Al", "As", "Al", "As", "Al", "As", "Al", "As", "As", "As", "As", "As", "In", "In", "In", "In", "Al", "As", "Al", "As", "Al", "As", "Al", "As", "As", "As", "As", "As", "In", "In", "In", "In", "Al", "As", "Al", "As", "Al", "As", "Al", "As", "As", "As", "As", "As", "In", "In", "In", "In", "Al", "Al", "Al", "Al", "As", "As", "As", "As", "As", "As", "As", "In", "In", "As", "In", "In", "Al", "Si", "Si", "Si", "Si", "Si", "Si", "Si", "W", "W", "W", "W", "W", "W", "W", "Si", "Si", "Si", "Si", "Si", "Si", "Si", "Si", "Si", "Si", "Si", "Si", "Si", "Si", "W", "W", "W", "W", "W", "W", "W", "Si", "Si", "Si", "Si", "Si", "Si", "Si", "Si", "Si", "Si", "Si", "Si", "Si", "Si", "W", "W", "W", "W", "W", "W", "W", "Si", "Si", "Si", "Si", "Si", "Si", "Si", "Si", "Si", "Si", "Si", "Si", "Si", "Si", "W", "W", "W", "W", "W", "W", "W"], "cartesian_positions_angstrom": [[-2.637, -2.74, -15.763], [-10.968, -9.474, -15.767], [-6.774, -7.792, -15.759], [-6.796, -11.159, -15.758], [-2.64, -6.097, -15.754], [-6.781, -1.045, -15.736], [-6.795, -4.428, -15.71], [-9.137, -7.799, -14.862], [-0.841, -1.06, -14.841], [-4.983, -2.804, -14.774], [-9.149, -11.138, -14.786], [-5.014, -6.048, -14.772], [-5.004, -9.486, -14.755], [-9.156, -4.398, -14.746], [-7.4, -9.468, -13.894], [-3.262, -7.765, -13.875], [-3.222, -1.056, -13.866], [-3.159, -4.421, -13.873], [-11.547, -11.162, -13.848], [-7.413, -6.128, -13.841], [-7.389, -2.7, -13.809], [-5.634, -1.097, -13.088], [-9.823, -6.239, -13.059], [-5.721, -7.796, -13.009], [-9.837, -9.393, -12.988], [-5.665, -11.22, -12.94], [-1.524, -2.684, -12.886], [-6.262, -4.38, -12.032], [-4.166, -6.051, -11.838], [-8.042, -1.014, -11.785], [-3.916, -0.241, -11.359], [-6.77, -9.97, -11.346], [-2.106, -4.454, -11.298], [-10.407, -10.922, -11.261], [-8.204, -5.748, -11.222], [-4.121, -7.046, -9.463], [-8.322, -1.414, -9.368], [-6.311, -3.121, -9.483], [-10.476, -8.816, -9.468], [-8.351, -7.216, -9.288], [-4.231, -1.462, -9.263], [-6.15, -8.634, -9.203], [-2.119, -2.903, -9.123], [-8.273, 0.009, -7.289], [-4.178, 0.006, -7.268], [-4.149, -5.91, -7.265], [-8.308, -5.906, -7.223], [-10.388, -10.406, -7.332], [-6.232, -4.584, -7.299], [-6.216, -10.462, -7.311], [-2.071, -4.609, -7.193], [-8.311, -7.249, -5.194], [-4.156, -7.249, -5.194], [-4.156, -1.348, -5.194], [-8.311, -1.348, -5.194], [-10.389, -8.852, -5.194], [-6.233, -8.852, -5.194], [-6.233, -2.951, -5.194], [-2.078, -2.951, -5.194], [-8.311, -5.901, -3.117], [-10.389, -10.455, -3.117], [-4.156, -5.901, -3.117], [-6.233, -10.455, -3.117], [-4.156, 0.0, -3.117], [-6.233, -4.554, -3.117], [0.0, 0.0, -3.117], [-2.078, -4.554, -3.117], [-8.311, -7.249, -1.039], [-4.156, -7.249, -1.039], [-4.156, -1.348, -1.039], [-8.311, -1.348, -1.039], [-10.389, -8.852, -1.039], [-6.233, -8.852, -1.039], [-6.233, -2.951, -1.039], [-2.078, -2.951, -1.039], [-8.311, -5.901, 1.039], [-10.389, -10.455, 1.039], [-4.156, -5.901, 1.039], [-6.233, -10.455, 1.039], [-4.156, 0.0, 1.039], [-6.233, -4.554, 1.039], [0.0, 0.0, 1.039], [-2.078, -4.554, 1.039], [-8.311, -7.249, 3.117], [-4.156, -7.249, 3.117], [-4.156, -1.348, 3.117], [-8.311, -1.348, 3.117], [-10.389, -8.852, 3.117], [-6.233, -8.852, 3.117], [-6.233, -2.951, 3.117], [-2.078, -2.951, 3.117], [-8.311, -5.901, 5.194], [-10.389, -10.455, 5.194], [-4.156, -5.901, 5.194], [-6.233, -10.455, 5.194], [-4.156, 0.0, 5.194], [-6.233, -4.554, 5.194], [0.0, 0.0, 5.194], [-2.078, -4.554, 5.194], [-8.32, -1.413, 7.189], [-8.324, -7.268, 7.221], [-4.143, -7.275, 7.268], [-4.162, -1.341, 7.326], [-2.11, -2.946, 7.252], [-6.236, -8.839, 7.266], [-10.386, -8.882, 7.295], [-6.224, -2.981, 7.345], [-8.37, -0.033, 9.185], [-8.372, -5.928, 9.262], [-4.105, -5.976, 9.347], [-4.085, 0.111, 9.329], [-2.112, -4.554, 9.328], [-10.437, -10.56, 9.339], [-6.17, -10.378, 9.389], [-6.225, -4.662, 9.455], [-8.535, -7.578, 11.054], [-8.3, -1.561, 11.07], [-4.039, -7.26, 11.517], [-6.313, -8.845, 11.561], [-2.18, -3.353, 11.653], [-3.826, -0.828, 11.72], [-10.511, -9.345, 11.694], [-6.405, -4.072, 12.014], [-6.281, -0.78, 12.309], [-0.342, -0.68, 13.321], [-4.453, -5.699, 13.378], [-8.52, -7.296, 13.388], [-8.522, -10.72, 13.452], [-4.452, -2.42, 13.538], [-8.603, -4.06, 13.594], [-4.474, -9.137, 13.623], [-11.01, -10.776, 14.258], [-2.729, -7.391, 14.328], [-2.738, -0.659, 14.339], [-2.731, -4.033, 14.353], [-6.867, -9.095, 14.386], [-6.854, -2.358, 14.408], [-6.867, -5.674, 14.414], [-5.11, -7.355, 15.254], [-9.258, -9.039, 15.248], [-0.95, -2.312, 15.272], [-9.276, -5.74, 15.289], [-5.091, -0.641, 15.287], [-5.12, -10.822, 15.288], [-5.097, -4.056, 15.371], [-3.3, -5.735, 16.243], [-3.304, -9.062, 16.232], [-7.47, -10.773, 16.232], [-7.453, -0.649, 16.242], [-3.298, -2.336, 16.251], [-7.452, -7.4, 16.254], [-7.48, -4.04, 16.285], [-1.531, -0.653, 17.254], [-5.69, -2.344, 17.276], [-1.545, -4.029, 17.277], [-5.689, -5.724, 17.284], [-9.846, -7.404, 17.261], [-5.687, -9.092, 17.266], [-9.86, -10.77, 17.239], [-3.924, -0.652, 18.225], [-8.083, -2.339, 18.23], [-3.925, -4.03, 18.233], [-8.084, -5.72, 18.238], [-3.925, -7.404, 18.229], [-8.08, -9.087, 18.222], [-3.925, -10.768, 18.219], [-6.282, -0.649, 19.198], [-2.125, -2.338, 19.203], [-6.283, -4.026, 19.208], [-2.126, -5.714, 19.204], [-6.281, -7.408, 19.205], [-10.435, -9.086, 19.199], [-6.28, -10.768, 19.196], [-0.361, -0.65, 20.179], [-4.517, -2.338, 20.182], [-8.674, -4.027, 20.187], [-4.516, -5.717, 20.187], [-8.672, -7.404, 20.187], [-4.512, -9.088, 20.187], [-8.672, -10.771, 20.178], [-2.748, -0.652, 21.168], [-6.902, -2.336, 21.167], [-2.75, -4.023, 21.168], [-6.904, -5.717, 21.171], [-2.745, -7.402, 21.172], [-6.903, -9.088, 21.172], [-11.055, -10.77, 21.171], [-5.104, -0.646, 22.146], [-9.262, -2.331, 22.136], [-5.103, -4.023, 22.14], [-9.262, -5.713, 22.142], [-5.104, -7.401, 22.142], [-9.256, -9.088, 22.155], [-5.098, -10.77, 22.144], [-7.49, -0.654, 23.102], [-3.341, -2.33, 23.096], [-7.506, -4.027, 23.092], [-3.343, -5.714, 23.104], [-7.498, -7.404, 23.108], [-3.328, -9.09, 23.115], [-7.494, -10.773, 23.109]]}, "structure_relaxed_in_r2scan": {"lattice_angstrom": [[-8.311, 0.0, 0.0], [-4.156, -11.803, 0.0], [1.027, 5.438, 39.903]], "species": ["Si", "Si", "Si", "Si", "Si", "Si", "Si", "Si", "Si", "Si", "Si", "Si", "Si", "Si", "W", "W", "W", "W", "W", "W", "W", "Si", "Si", "Si", "Si", "Si", "Si", "As", "Al", "Al", "Al", "As", "As", "As", "Al", "As", "As", "In", "In", "As", "As", "In", "In", "Al", "Al", "Al", "Al", "As", "As", "As", "As", "As", "As", "As", "As", "In", "In", "In", "In", "Al", "As", "Al", "As", "Al", "As", "Al", "As", "As", "As", "As", "As", "In", "In", "In", "In", "Al", "As", "Al", "As", "Al", "As", "Al", "As", "As", "As", "As", "As", "In", "In", "In", "In", "Al", "As", "Al", "As", "Al", "As", "Al", "As", "As", "As", "As", "As", "In", "In", "In", "In", "Al", "Al", "Al", "Al", "As", "As", "As", "As", "As", "As", "As", "In", "In", "As", "In", "In", "Al", "Si", "Si", "Si", "Si", "Si", "Si", "Si", "W", "W", "W", "W", "W", "W", "W", "Si", "Si", "Si", "Si", "Si", "Si", "Si", "Si", "Si", "Si", "Si", "Si", "Si", "Si", "W", "W", "W", "W", "W", "W", "W", "Si", "Si", "Si", "Si", "Si", "Si", "Si", "Si", "Si", "Si", "Si", "Si", "Si", "Si", "W", "W", "W", "W", "W", "W", "W", "Si", "Si", "Si", "Si", "Si", "Si", "Si", "Si", "Si", "Si", "Si", "Si", "Si", "Si", "W", "W", "W", "W", "W", "W", "W"], "cartesian_positions_angstrom": [[-2.599, -2.744, -15.779], [-10.925, -9.483, -15.788], [-6.732, -7.795, -15.756], [-6.76, -11.161, -15.767], [-2.592, -6.103, -15.77], [-6.736, -1.054, -15.748], [-6.743, -4.425, -15.712], [-9.09, -7.79, -14.859], [-0.804, -1.078, -14.853], [-4.943, -2.892, -14.71], [-9.123, -11.162, -14.805], [-4.975, -5.994, -14.754], [-4.968, -9.507, -14.767], [-9.109, -4.406, -14.782], [-7.366, -9.488, -13.894], [-3.24, -7.777, -13.86], [-3.197, -1.054, -13.866], [-3.091, -4.44, -13.906], [-11.519, -11.168, -13.845], [-7.38, -6.113, -13.8], [-7.355, -2.701, -13.786], [-5.59, -1.112, -13.109], [-9.797, -6.253, -13.06], [-5.673, -7.812, -13.058], [-9.813, -9.4, -13.024], [-5.644, -11.237, -12.957], [-1.49, -2.715, -12.914], [-6.366, -4.357, -11.941], [-4.265, -5.899, -11.951], [-8.019, -0.999, -11.78], [-3.926, -0.186, -11.356], [-6.702, -9.981, -11.339], [-2.154, -4.434, -11.295], [-10.414, -10.909, -11.289], [-8.272, -5.77, -11.167], [-4.142, -6.995, -9.521], [-8.363, -1.393, -9.36], [-6.37, -3.118, -9.427], [-10.539, -8.822, -9.498], [-8.387, -7.266, -9.259], [-4.281, -1.454, -9.272], [-6.14, -8.613, -9.21], [-2.161, -2.892, -9.142], [-8.294, 0.018, -7.285], [-4.203, 0.011, -7.281], [-4.156, -5.919, -7.29], [-8.339, -5.91, -7.232], [-10.414, -10.39, -7.336], [-6.25, -4.597, -7.274], [-6.235, -10.447, -7.315], [-2.089, -4.59, -7.198], [-8.311, -7.249, -5.194], [-4.156, -7.249, -5.194], [-4.156, -1.348, -5.194], [-8.311, -1.348, -5.194], [-10.389, -8.852, -5.194], [-6.233, -8.852, -5.194], [-6.233, -2.951, -5.194], [-2.078, -2.951, -5.194], [-8.311, -5.901, -3.117], [-10.389, -10.455, -3.117], [-4.156, -5.901, -3.117], [-6.233, -10.455, -3.117], [-4.156, 0.0, -3.117], [-6.233, -4.554, -3.117], [0.0, 0.0, -3.117], [-2.078, -4.554, -3.117], [-8.311, -7.249, -1.039], [-4.156, -7.249, -1.039], [-4.156, -1.348, -1.039], [-8.311, -1.348, -1.039], [-10.389, -8.852, -1.039], [-6.233, -8.852, -1.039], [-6.233, -2.951, -1.039], [-2.078, -2.951, -1.039], [-8.311, -5.901, 1.039], [-10.389, -10.455, 1.039], [-4.156, -5.901, 1.039], [-6.233, -10.455, 1.039], [-4.156, 0.0, 1.039], [-6.233, -4.554, 1.039], [0.0, 0.0, 1.039], [-2.078, -4.554, 1.039], [-8.311, -7.249, 3.117], [-4.156, -7.249, 3.117], [-4.156, -1.348, 3.117], [-8.311, -1.348, 3.117], [-10.389, -8.852, 3.117], [-6.233, -8.852, 3.117], [-6.233, -2.951, 3.117], [-2.078, -2.951, 3.117], [-8.311, -5.901, 5.194], [-10.389, -10.455, 5.194], [-4.156, -5.901, 5.194], [-6.233, -10.455, 5.194], [-4.156, 0.0, 5.194], [-6.233, -4.554, 5.194], [0.0, 0.0, 5.194], [-2.078, -4.554, 5.194], [-8.324, -1.407, 7.182], [-8.34, -7.256, 7.216], [-4.148, -7.262, 7.254], [-4.173, -1.333, 7.318], [-2.114, -2.936, 7.256], [-6.248, -8.812, 7.254], [-10.393, -8.872, 7.302], [-6.233, -2.982, 7.36], [-8.411, 0.013, 9.166], [-8.395, -5.929, 9.284], [-4.13, -5.961, 9.349], [-4.102, 0.135, 9.328], [-2.128, -4.543, 9.321], [-10.458, -10.544, 9.331], [-6.2, -10.334, 9.36], [-6.259, -4.662, 9.458], [-8.517, -7.608, 11.058], [-8.334, -1.474, 11.055], [-3.999, -7.25, 11.5], [-6.261, -8.822, 11.559], [-2.02, -3.38, 11.653], [-3.824, -0.742, 11.722], [-10.516, -9.335, 11.695], [-6.396, -4.122, 12.018], [-6.284, -0.847, 12.303], [-0.303, -0.695, 13.35], [-4.45, -5.691, 13.402], [-8.489, -7.315, 13.407], [-8.505, -10.749, 13.43], [-4.444, -2.449, 13.489], [-8.55, -4.09, 13.522], [-4.467, -9.156, 13.639], [-10.993, -10.787, 14.25], [-2.714, -7.405, 14.335], [-2.715, -0.685, 14.359], [-2.711, -4.031, 14.366], [-6.856, -9.109, 14.386], [-6.837, -2.375, 14.42], [-6.835, -5.692, 14.451], [-5.106, -7.37, 15.262], [-9.266, -9.064, 15.248], [-0.938, -2.357, 15.258], [-9.259, -5.731, 15.275], [-5.087, -0.67, 15.278], [-5.115, -10.845, 15.288], [-5.079, -4.054, 15.358], [-3.299, -5.749, 16.254], [-3.3, -9.081, 16.249], [-7.469, -10.804, 16.24], [-7.456, -0.68, 16.258], [-3.294, -2.346, 16.251], [-7.467, -7.42, 16.265], [-7.464, -4.06, 16.301], [-1.533, -0.664, 17.269], [-5.692, -2.354, 17.286], [-1.545, -4.044, 17.275], [-5.69, -5.739, 17.297], [-9.856, -7.424, 17.27], [-5.697, -9.114, 17.259], [-9.863, -10.794, 17.236], [-3.928, -0.671, 18.239], [-8.088, -2.353, 18.241], [-3.93, -4.041, 18.245], [-8.091, -5.737, 18.249], [-3.934, -7.419, 18.242], [-8.09, -9.105, 18.228], [-3.93, -10.786, 18.23], [-6.283, -0.666, 19.204], [-2.127, -2.357, 19.208], [-6.284, -4.044, 19.215], [-2.13, -5.732, 19.206], [-6.284, -7.426, 19.207], [-10.44, -9.105, 19.201], [-6.282, -10.786, 19.202], [-0.355, -0.67, 20.202], [-4.511, -2.353, 20.208], [-8.672, -4.042, 20.203], [-4.515, -5.735, 20.208], [-8.671, -7.424, 20.206], [-4.51, -9.105, 20.202], [-8.671, -10.789, 20.187], [-2.744, -0.672, 21.189], [-6.897, -2.35, 21.19], [-2.749, -4.038, 21.191], [-6.902, -5.742, 21.196], [-2.742, -7.418, 21.192], [-6.901, -9.103, 21.187], [-11.052, -10.786, 21.186], [-5.096, -0.662, 22.166], [-9.257, -2.352, 22.15], [-5.098, -4.042, 22.156], [-9.258, -5.736, 22.152], [-5.101, -7.42, 22.155], [-9.249, -9.11, 22.171], [-5.093, -10.788, 22.155], [-7.477, -0.67, 23.137], [-3.331, -2.351, 23.146], [-7.498, -4.05, 23.122], [-3.338, -5.731, 23.131], [-7.49, -7.426, 23.144], [-3.319, -9.113, 23.148], [-7.491, -10.787, 23.11]]}}, {"contact_face": "(001)", "contact_strains_percent": [5.8, -0.1], "area_angstrom2": 98.1, "formula": "Al24As49In25Si70W36", "electron_barrier_eV": 0.52, "hole_barrier_eV": 0.84, "interface_energy_J_per_m2": 1.95, "rough_electron_barriers_at_the_semiconductors_upper_and_lower_faces_from_the_field_in_its_middle_eV": [0.58, 0.46], "k_mesh": [4, 4, 1], "largest_force_eV_per_angstrom": 0.086, "relaxation_settled": true, "thickest_mixed_layer_angstrom": 0.0, "contact_atoms": 106, "contact_atoms_over_3.6_angstrom_from_the_semiconductors": 81, "structure_from_the_learned_potential": {"lattice_angstrom": [[8.311, 5.901, 0.0], [-8.311, 5.901, 0.0], [-1.36, -4.683, 41.718]], "species": ["Si", "Si", "Si", "Si", "Si", "Si", "Si", "Si", "Si", "W", "W", "W", "W", "W", "W", "W", "W", "W", "Si", "Si", "Si", "Si", "Si", "Si", "Si", "Si", "As", "Al", "As", "As", "Al", "Al", "As", "As", "Al", "As", "As", "As", "In", "As", "In", "In", "In", "Al", "Al", "Al", "Al", "As", "As", "As", "As", "As", "As", "As", "As", "In", "In", "In", "In", "Al", "As", "Al", "As", "Al", "As", "Al", "As", "As", "As", "As", "As", "In", "In", "In", "In", "Al", "As", "Al", "As", "Al", "As", "Al", "As", "As", "As", "As", "As", "In", "In", "In", "In", "Al", "As", "Al", "As", "Al", "As", "Al", "As", "As", "As", "As", "As", "In", "In", "In", "In", "Al", "Al", "As", "Al", "As", "Al", "As", "As", "As", "In", "In", "As", "As", "As", "In", "In", "In", "Si", "Si", "Si", "Si", "Si", "Si", "Si", "Si", "W", "W", "W", "W", "W", "W", "W", "W", "W", "Si", "Si", "Si", "Si", "Si", "Si", "Si", "Si", "Si", "Si", "Si", "Si", "Si", "Si", "Si", "Si", "Si", "Si", "W", "W", "W", "W", "W", "W", "W", "W", "W", "Si", "Si", "Si", "Si", "Si", "Si", "Si", "Si", "Si", "Si", "Si", "Si", "Si", "Si", "Si", "Si", "Si", "Si", "W", "W", "W", "W", "W", "W", "W", "W", "W", "Si", "Si", "Si", "Si", "Si", "Si", "Si", "Si", "Si"], "cartesian_positions_angstrom": [[5.442, 6.641, -16.337], [-1.946, 7.957, -16.31], [2.658, 8.609, -16.311], [-6.537, 7.3, -16.303], [3.625, 4.006, -16.282], [-0.076, 10.562, -16.291], [-3.794, 5.334, -16.283], [-1.005, 3.372, -16.174], [0.845, 6.022, -16.113], [3.213, 6.316, -15.082], [-1.563, 5.723, -15.062], [1.403, 3.65, -15.05], [0.331, 8.376, -15.061], [-0.525, 1.021, -15.062], [-4.234, 7.636, -15.045], [-2.378, 10.226, -15.041], [-6.088, 5.009, -15.029], [-3.391, 3.028, -15.02], [5.46, 6.578, -13.876], [2.597, 8.53, -13.804], [1.759, 1.445, -13.774], [-1.927, 7.949, -13.772], [-3.78, 5.261, -13.733], [3.626, 4.107, -13.698], [-0.087, 10.592, -13.688], [-1.493, 2.669, -13.327], [-0.112, 4.569, -13.179], [4.016, 5.672, -11.616], [2.189, 7.395, -11.617], [-6.29, 7.063, -11.421], [-4.061, 5.931, -11.384], [-0.016, 11.544, -11.376], [6.249, 7.117, -11.407], [-2.04, 7.408, -11.406], [0.043, 6.084, -11.294], [4.108, 4.583, -9.384], [0.006, 4.592, -9.325], [-4.135, 4.574, -9.327], [2.048, 2.954, -9.452], [0.031, 10.396, -9.23], [2.132, 8.841, -9.382], [-2.092, 2.966, -9.347], [-2.108, 8.936, -9.293], [4.143, 5.894, -7.277], [-4.159, 5.914, -7.251], [0.002, 5.911, -7.244], [0.028, 11.824, -7.238], [-6.223, 7.282, -7.318], [2.086, 7.25, -7.29], [6.238, 7.235, -7.287], [-2.086, 7.249, -7.28], [-4.156, 4.554, -5.194], [0.0, 10.455, -5.194], [0.0, 4.554, -5.194], [4.156, 4.554, -5.194], [2.078, 8.852, -5.194], [-2.078, 8.852, -5.194], [-2.078, 2.951, -5.194], [2.078, 2.951, -5.194], [-4.156, 5.901, -3.117], [2.078, 7.249, -3.117], [8.311, 5.901, -3.117], [-2.078, 7.249, -3.117], [0.0, 5.901, -3.117], [6.233, 7.249, -3.117], [4.156, 5.901, -3.117], [-6.233, 7.249, -3.117], [-4.156, 4.554, -1.039], [0.0, 10.455, -1.039], [0.0, 4.554, -1.039], [4.156, 4.554, -1.039], [2.078, 8.852, -1.039], [-2.078, 8.852, -1.039], [-2.078, 2.951, -1.039], [2.078, 2.951, -1.039], [-4.156, 5.901, 1.039], [2.078, 7.249, 1.039], [8.311, 5.901, 1.039], [-2.078, 7.249, 1.039], [0.0, 5.901, 1.039], [6.233, 7.249, 1.039], [4.156, 5.901, 1.039], [-6.233, 7.249, 1.039], [-4.156, 4.554, 3.117], [0.0, 10.455, 3.117], [0.0, 4.554, 3.117], [4.156, 4.554, 3.117], [2.078, 8.852, 3.117], [-2.078, 8.852, 3.117], [-2.078, 2.951, 3.117], [2.078, 2.951, 3.117], [-4.156, 5.901, 5.194], [2.078, 7.249, 5.194], [8.311, 5.901, 5.194], [-2.078, 7.249, 5.194], [0.0, 5.901, 5.194], [6.233, 7.249, 5.194], [4.156, 5.901, 5.194], [-6.233, 7.249, 5.194], [-0.0, 4.524, 7.234], [-4.147, 4.524, 7.26], [-0.0, 10.452, 7.272], [4.145, 4.589, 7.314], [-2.088, 8.898, 7.227], [2.091, 2.962, 7.257], [2.079, 8.832, 7.299], [-2.087, 2.916, 7.311], [0.005, 5.88, 9.277], [-4.096, 5.94, 9.274], [-6.244, 7.152, 9.239], [-0.041, 11.81, 9.339], [-2.029, 7.256, 9.256], [4.102, 5.862, 9.462], [2.077, 7.272, 9.449], [6.184, 7.242, 9.448], [0.054, 4.496, 11.306], [-2.041, 8.766, 11.365], [2.191, 9.084, 11.375], [4.044, 4.28, 11.406], [-0.02, 10.488, 11.41], [-3.987, 4.793, 11.436], [1.97, 2.649, 11.408], [-2.224, 2.818, 11.637], [0.842, 6.14, 13.355], [-3.82, 5.529, 13.824], [-0.039, 10.859, 13.832], [1.803, 1.606, 13.827], [3.703, 4.343, 13.84], [5.519, 6.934, 13.839], [-1.906, 8.149, 13.876], [2.667, 8.782, 13.927], [-0.92, 3.662, 14.008], [-4.21, 7.869, 15.117], [-0.507, 1.312, 15.146], [-6.07, 5.25, 15.145], [5.967, 4.6, 15.146], [-3.305, 3.283, 15.159], [3.234, 6.549, 15.153], [0.365, 8.56, 15.158], [-1.536, 5.9, 15.17], [1.392, 3.861, 15.184], [0.863, 6.22, 16.301], [1.8, 1.633, 16.382], [3.665, 4.249, 16.386], [5.485, 6.877, 16.384], [-0.053, 10.812, 16.389], [-3.759, 5.576, 16.39], [-1.921, 8.206, 16.386], [2.706, 8.845, 16.397], [-0.966, 3.614, 16.435], [-4.214, 7.864, 17.674], [5.952, 4.595, 17.681], [-0.511, 1.302, 17.688], [-1.444, 5.911, 17.682], [0.396, 8.514, 17.674], [-6.064, 5.248, 17.683], [1.347, 3.938, 17.682], [3.171, 6.546, 17.677], [-3.298, 3.277, 17.681], [-3.759, 5.574, 18.975], [-1.912, 8.202, 18.979], [-0.059, 10.821, 18.982], [-0.98, 3.603, 18.981], [0.865, 6.227, 18.959], [2.707, 8.85, 18.973], [1.791, 1.637, 18.983], [3.647, 4.259, 18.979], [5.488, 6.884, 18.98], [-4.213, 7.868, 20.24], [5.948, 4.592, 20.256], [-0.518, 1.31, 20.26], [-1.442, 5.901, 20.238], [0.403, 8.523, 20.236], [-6.062, 5.244, 20.245], [1.33, 3.933, 20.239], [3.177, 6.555, 20.238], [-3.29, 3.275, 20.238], [-3.75, 5.572, 21.565], [-1.903, 8.196, 21.571], [-0.056, 10.82, 21.584], [-0.98, 3.606, 21.578], [0.867, 6.228, 21.557], [2.713, 8.85, 21.567], [1.788, 1.638, 21.577], [3.638, 4.262, 21.574], [5.484, 6.885, 21.581], [-3.295, 3.28, 22.827], [-1.443, 5.903, 22.827], [0.407, 8.52, 22.828], [-0.525, 1.314, 22.866], [1.323, 3.935, 22.835], [3.166, 6.555, 22.831], [-6.054, 5.243, 22.832], [-4.211, 7.87, 22.833], [5.944, 4.59, 22.861], [-3.744, 5.568, 24.121], [-1.897, 8.211, 24.127], [-0.063, 10.834, 24.15], [-0.994, 3.597, 24.139], [0.863, 6.227, 24.127], [2.712, 8.848, 24.129], [1.772, 1.626, 24.134], [3.645, 4.271, 24.136], [5.495, 6.871, 24.147]]}, "structure_relaxed_in_r2scan": {"lattice_angstrom": [[8.311, 5.901, 0.0], [-8.311, 5.901, 0.0], [-1.394, -4.701, 41.731]], "species": ["Si", "Si", "Si", "Si", "Si", "Si", "Si", "Si", "Si", "W", "W", "W", "W", "W", "W", "W", "W", "W", "Si", "Si", "Si", "Si", "Si", "Si", "Si", "Si", "As", "Al", "As", "As", "Al", "Al", "As", "As", "Al", "As", "As", "As", "In", "As", "In", "In", "In", "Al", "Al", "Al", "Al", "As", "As", "As", "As", "As", "As", "As", "As", "In", "In", "In", "In", "Al", "As", "Al", "As", "Al", "As", "Al", "As", "As", "As", "As", "As", "In", "In", "In", "In", "Al", "As", "Al", "As", "Al", "As", "Al", "As", "As", "As", "As", "As", "In", "In", "In", "In", "Al", "As", "Al", "As", "Al", "As", "Al", "As", "As", "As", "As", "As", "In", "In", "In", "In", "Al", "Al", "As", "Al", "As", "Al", "As", "As", "As", "In", "In", "As", "As", "As", "In", "In", "In", "Si", "Si", "Si", "Si", "Si", "Si", "Si", "Si", "W", "W", "W", "W", "W", "W", "W", "W", "W", "Si", "Si", "Si", "Si", "Si", "Si", "Si", "Si", "Si", "Si", "Si", "Si", "Si", "Si", "Si", "Si", "Si", "Si", "W", "W", "W", "W", "W", "W", "W", "W", "W", "Si", "Si", "Si", "Si", "Si", "Si", "Si", "Si", "Si", "Si", "Si", "Si", "Si", "Si", "Si", "Si", "Si", "Si", "W", "W", "W", "W", "W", "W", "W", "W", "W", "Si", "Si", "Si", "Si", "Si", "Si", "Si", "Si", "Si"], "cartesian_positions_angstrom": [[5.453, 6.628, -16.337], [-1.924, 7.936, -16.32], [2.684, 8.618, -16.309], [-6.524, 7.33, -16.31], [3.651, 3.988, -16.286], [-0.053, 10.571, -16.288], [-3.736, 5.333, -16.274], [-0.982, 3.38, -16.188], [0.88, 6.03, -16.163], [3.225, 6.31, -15.079], [-1.499, 5.705, -15.06], [1.421, 3.681, -15.066], [0.373, 8.378, -15.084], [-0.527, 1.045, -15.06], [-4.21, 7.642, -15.039], [-2.353, 10.194, -15.052], [-6.051, 5.031, -15.046], [-3.371, 3.016, -15.011], [5.473, 6.501, -13.867], [2.6, 8.491, -13.79], [1.7, 1.474, -13.791], [-1.871, 7.93, -13.768], [-3.708, 5.193, -13.711], [3.639, 4.137, -13.664], [-0.099, 10.605, -13.68], [-1.536, 2.609, -13.273], [-0.103, 4.513, -13.16], [3.938, 5.624, -11.611], [2.157, 7.413, -11.596], [-6.309, 7.072, -11.446], [-4.074, 5.926, -11.402], [-0.044, 11.546, -11.384], [6.169, 7.048, -11.384], [-2.065, 7.424, -11.414], [0.013, 6.092, -11.327], [4.08, 4.576, -9.359], [-0.001, 4.595, -9.342], [-4.147, 4.576, -9.336], [2.033, 2.94, -9.451], [0.02, 10.398, -9.233], [2.121, 8.842, -9.376], [-2.098, 2.976, -9.349], [-2.122, 8.945, -9.303], [4.129, 5.902, -7.27], [-4.162, 5.916, -7.259], [-0.012, 5.909, -7.254], [0.018, 11.82, -7.245], [-6.235, 7.28, -7.313], [2.07, 7.255, -7.282], [6.23, 7.242, -7.289], [-2.093, 7.26, -7.284], [-4.156, 4.554, -5.194], [0.0, 10.455, -5.194], [0.0, 4.554, -5.194], [4.156, 4.554, -5.194], [2.078, 8.852, -5.194], [-2.078, 8.852, -5.194], [-2.078, 2.951, -5.194], [2.078, 2.951, -5.194], [-4.156, 5.901, -3.117], [2.078, 7.249, -3.117], [8.311, 5.901, -3.117], [-2.078, 7.249, -3.117], [0.0, 5.901, -3.117], [6.233, 7.249, -3.117], [4.156, 5.901, -3.117], [-6.233, 7.249, -3.117], [-4.156, 4.554, -1.039], [0.0, 10.455, -1.039], [0.0, 4.554, -1.039], [4.156, 4.554, -1.039], [2.078, 8.852, -1.039], [-2.078, 8.852, -1.039], [-2.078, 2.951, -1.039], [2.078, 2.951, -1.039], [-4.156, 5.901, 1.039], [2.078, 7.249, 1.039], [8.311, 5.901, 1.039], [-2.078, 7.249, 1.039], [0.0, 5.901, 1.039], [6.233, 7.249, 1.039], [4.156, 5.901, 1.039], [-6.233, 7.249, 1.039], [-4.156, 4.554, 3.117], [0.0, 10.455, 3.117], [0.0, 4.554, 3.117], [4.156, 4.554, 3.117], [2.078, 8.852, 3.117], [-2.078, 8.852, 3.117], [-2.078, 2.951, 3.117], [2.078, 2.951, 3.117], [-4.156, 5.901, 5.194], [2.078, 7.249, 5.194], [8.311, 5.901, 5.194], [-2.078, 7.249, 5.194], [0.0, 5.901, 5.194], [6.233, 7.249, 5.194], [4.156, 5.901, 5.194], [-6.233, 7.249, 5.194], [0.011, 4.54, 7.241], [-4.136, 4.537, 7.263], [0.017, 10.46, 7.271], [4.162, 4.592, 7.315], [-2.066, 8.904, 7.227], [2.102, 2.976, 7.252], [2.093, 8.835, 7.303], [-2.073, 2.927, 7.31], [0.052, 5.903, 9.293], [-4.065, 5.984, 9.264], [-6.226, 7.174, 9.232], [-0.02, 11.824, 9.342], [-1.99, 7.278, 9.256], [4.141, 5.881, 9.462], [2.118, 7.299, 9.454], [6.217, 7.266, 9.442], [0.052, 4.505, 11.313], [-2.042, 8.77, 11.377], [2.249, 9.13, 11.374], [4.045, 4.288, 11.416], [-0.013, 10.476, 11.405], [-3.952, 4.854, 11.42], [1.959, 2.646, 11.415], [-2.29, 2.783, 11.694], [0.787, 6.176, 13.334], [-3.862, 5.558, 13.8], [-0.004, 10.834, 13.813], [1.816, 1.554, 13.8], [3.734, 4.336, 13.841], [5.488, 6.918, 13.778], [-1.911, 8.133, 13.858], [2.666, 8.734, 13.879], [-0.94, 3.606, 13.998], [-4.222, 7.88, 15.111], [-0.498, 1.282, 15.132], [-6.069, 5.227, 15.121], [5.974, 4.592, 15.132], [-3.302, 3.265, 15.126], [3.207, 6.519, 15.146], [0.354, 8.525, 15.143], [-1.563, 5.892, 15.168], [1.376, 3.852, 15.174], [0.843, 6.195, 16.307], [1.799, 1.622, 16.368], [3.663, 4.237, 16.392], [5.472, 6.863, 16.352], [-0.054, 10.783, 16.382], [-3.778, 5.568, 16.38], [-1.927, 8.2, 16.381], [2.696, 8.824, 16.373], [-0.971, 3.603, 16.418], [-4.224, 7.848, 17.678], [5.943, 4.587, 17.681], [-0.521, 1.289, 17.684], [-1.456, 5.892, 17.687], [0.394, 8.492, 17.676], [-6.072, 5.224, 17.679], [1.33, 3.923, 17.687], [3.161, 6.537, 17.68], [-3.305, 3.259, 17.675], [-3.769, 5.558, 18.965], [-1.919, 8.186, 18.977], [-0.064, 10.803, 18.976], [-0.99, 3.582, 18.97], [0.854, 6.209, 18.954], [2.698, 8.832, 18.963], [1.784, 1.618, 18.973], [3.64, 4.244, 18.974], [5.483, 6.868, 18.968], [-4.222, 7.854, 20.235], [5.941, 4.573, 20.249], [-0.526, 1.29, 20.248], [-1.452, 5.891, 20.235], [0.396, 8.509, 20.232], [-6.067, 5.23, 20.239], [1.325, 3.914, 20.237], [3.168, 6.538, 20.235], [-3.3, 3.262, 20.232], [-3.757, 5.549, 21.57], [-1.912, 8.179, 21.577], [-0.06, 10.802, 21.584], [-0.987, 3.599, 21.579], [0.861, 6.212, 21.565], [2.704, 8.829, 21.569], [1.787, 1.624, 21.578], [3.629, 4.249, 21.582], [5.475, 6.874, 21.58], [-3.3, 3.259, 22.828], [-1.449, 5.892, 22.832], [0.406, 8.498, 22.832], [-0.529, 1.3, 22.868], [1.32, 3.919, 22.834], [3.154, 6.543, 22.838], [-6.061, 5.228, 22.835], [-4.216, 7.849, 22.838], [5.935, 4.578, 22.866], [-3.747, 5.561, 24.122], [-1.906, 8.202, 24.126], [-0.072, 10.818, 24.133], [-0.992, 3.584, 24.131], [0.858, 6.219, 24.134], [2.704, 8.832, 24.132], [1.764, 1.614, 24.134], [3.639, 4.249, 24.137], [5.49, 6.855, 24.139]]}}], "run_times": ["structure search with the learned potential PET-MAD, 6 runs (194 to 212 atoms): 829 to 995 s each on 16 vCPUs (AMD EPYC).", "r²SCAN relaxation in our DFT code, 2 runs (201 to 204 atoms): 362 to 364 s each on 16 vCPUs (AMD EPYC, Intel Xeon).", "r²SCAN single point in our DFT code (201 atoms): 389 s on 60 vCPUs (Intel Xeon).", "r²SCAN single point in our DFT code (204 atoms): 384 s on 60 vCPUs (AMD EPYC)."]}